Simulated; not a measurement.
{"material": "I4/mcm CoSn₂(101) on I4/mcm Ta₂Ni(101)", "family": "joints between two conductors", "design": {"substrate": "Ta2Ni", "film": "CoSn2", "fit": 1}, "method": "One abrupt interface between two stoichiometric slabs in vacuum, at 0 K, with the film strained to the substrate. Indices are on the axes of each space group's standard setting. Each crystal was relaxed beforehand in r²SCAN+rVV10 in VASP. The learned potential PET-MAD ranked its faces and endings, and with D3 chose the arrangement, and but for magnetic metals and some other magnets set the film's thinning and inner displacements and each slab's far face, which DFT holds as they are. r²SCAN+rVV10 in our DFT code (PAW, 480 eV, dipole correction) relaxed up to 6 Å on each side of the interface, and the same atoms of each slab alone, for up to three pairs of endings. The values are those of the pair with the highest work of separation less the cost of its two cuts, which is the potential's less what the bare slabs gain in DFT.", "check_against_measurements": {"summary": "The works were compared with published values for 30 pairs. The 6 pairs of solid elements, whose values rest on estimated surface energies, were 0.27 J/m² off (root mean square), but the 24 of a metal on a carbide, nitride or boride, mostly measured as liquid drops and then raised by 28% (the median by which the solid metals' calculated surface energies exceed their liquids' measured surface tensions), were 1.3 J/m² too high on average, and their differences hardly beat predicting none (1.15 against 1.26 J/m²). The work functions of 41 faces, nearly all of elements, were 0.31 eV off, and 0.11 eV too low on average. Works between other compounds, and the distance, are unchecked. About a fifth of the library was added after this comparison: most of its magnets, ordered alloys and semimetals, every crystal of over 24 atoms, and those with Pr, Nd or a noble gas.", "properties": {"work of separation": {"bar": "missed, with an error in a change of 1.18 J/m², against a bar of 0.45 and 1.44 for predicting no change", "least_change_taken_as_resolved": "1.45 J/m²"}, "contact potential": {"bar": "missed, with an error in a change of 0.41 eV, against a bar of 0.30 and 0.82 for predicting no change", "least_change_taken_as_resolved": "0.45 eV"}}}, "warnings": ["Nothing tests how far the two crystals would react in time, or whether this interface could be grown. Other faces, endings or oxygen contents can give very different values."], "caution": "Some of these results are doubtful; see the notes after them.", "substrate": {"formula": "Ta2Ni", "space_group": "I4/mcm", "lattice_lengths_A": [6.167, 6.167, 4.831], "face": "(101)", "cells_in_the_ending": 1, "outer_planes_before_relaxing": "Ta, Ni at 0.3 Å, Ta at 0.7 Å, Ta at 1.9 Å", "on_the_relaxed_bare_face": "each element's outermost atom lies at a depth of 0.0 Å for Ta and 0.1 Å for Ni", "bare_work_function_eV": 4.45}, "film": {"formula": "CoSn2", "space_group": "I4/mcm", "lattice_lengths_A": [6.29, 6.29, 5.416], "face": "(101)", "cells_in_the_ending": 1, "outer_planes_before_relaxing": "Sn, Co at 0.3 Å, Sn at 0.7 Å, Sn at 2.1 Å", "on_the_relaxed_bare_face": "each element's outermost atom lies at a depth of 0.0 Å for Sn and 0.6 Å for Co", "note": "The lattice lengths are the unstrained crystal's, and the bare levels the strained film's.", "bare_work_function_eV": 4.35}, "fit": "2 cells of CoSn₂(101) on 2 of Ta₂Ni(101), with [1-1-1] along [1-1-1], in 48.3 Å² and 78 atoms; the film is strained by −3.3% and −4.3% in the plane and +4.2% along its normal", "values": {"work_of_separation_J_per_m2": 3.66, "shortest_distance_across_A": 2.42, "contact_potential_eV": -0.1}, "standard_errors": {}, "definitions": {"work_of_separation_J_per_m2": "The energy to part the interface into two relaxed slabs, with the film still strained.", "shortest_distance_across_A": "The shortest distance between an atom of the substrate and one of the film.", "contact_potential_eV": "The film's work function less the substrate's, on the bare faces that join."}, "search": ["the learned potential PET-MAD, with D3's dispersion, relaxed 48 placings of 3 pairs of endings, and has a work of separation of 3.76 J/m² for this one", "Ta₂Ni ends, before relaxing and in one cell of its face, in Ta, Ni at 0.3 Å, Ta at 0.7 Å, Ta at 1.9 Å", "CoSn₂ ends, before relaxing and in one cell of its face, in Sn, Co at 0.3 Å, Sn at 0.7 Å, Sn at 2.1 Å"], "other_endings": ["in the same DFT with Ta₂Ni ending in Ni, Ta at 0.3 Å, Ta at 1.6 Å, Ni at 1.9 Å, which ranks 0.26 J/m² behind: contact potential +0.37 eV and work of separation 3.65 J/m², with a bare work function of 3.98 eV for Ta₂Ni and Co–Ta nearest across (its joined cell's furthest atom, of Sn, moved 1.69 Å; less sure, for a rearranged joined cell)", "in the same DFT with Ta₂Ni ending in Ta, Ta at 1.2 Å, Ni at 1.6 Å, Ta at 1.9 Å, which ranks 0.43 J/m² behind: contact potential +0.91 eV and work of separation 3.48 J/m², with a bare work function of 3.45 eV for Ta₂Ni and Co–Ta nearest across (its joined cell's furthest atom, of Co, moved 1.46 Å; less sure, for a rearranged joined cell)"], "bonding": "shortest distance across 2.42 Å (Co–Ta, the film's atom first); contacts within 1.17 times their covalent radii and 0.7 Å of both atoms' shortest: Co–Ta 12.4 per nm² at 2.42–3.03 Å, Sn–Ni 8.3 per nm² at 2.48–2.79 Å, Co–Ni 2.1 per nm² at 2.52 Å, Sn–Ta 20.7 per nm² at 2.79–3.20 Å", "structure": {"cell_A": [[4.985, 0.0, 0.0], [2.341, 9.691, 0.0], [0.0, 0.0, 38.4]], "symbols": "Ta Ni Ta Ta Ni Ta Ta Ni Ta Ta Ni Ta Ta Ni Ta Ta Ni Ta Ta Ni Ta Ta Ni Ta Ta Ni Ta Ta Ni Ta Ta Ni Ta Ta Ni Ta Ta Ni Ta Ta Ni Ta Sn Co Sn Sn Co Sn Sn Co Sn Sn Co Sn Sn Co Sn Sn Co Sn Sn Co Sn Sn Co Sn Sn Co Sn Sn Co Sn Sn Co Sn Sn Co Sn", "substrate_atoms": 42, "positions_from_the_learned_potential_A": [[4.05, 0.55, 6.78], [1.56, 1.14, 6.92], [2.79, 3.41, 7.39], [5.19, 2.84, 8.48], [0.32, 0.24, 8.84], [2.77, 0.94, 9.15], [2.79, 3.42, 10.37], [5.28, 4.16, 10.71], [0.4, 1.57, 11.07], [2.82, 0.97, 12.26], [4.1, 3.23, 12.6], [1.6, 3.94, 12.95], [0.43, 1.58, 14.14], [2.9, 2.29, 14.48], [4.2, 4.54, 14.84], [1.63, 3.98, 16.04], [1.72, 1.36, 16.42], [4.22, 2.04, 16.66], [4.22, 4.5, 17.89], [0.54, 0.41, 18.43], [1.65, 2.72, 18.51], [5.22, 5.39, 6.78], [2.73, 5.98, 6.92], [3.96, 8.25, 7.39], [6.37, 7.68, 8.48], [1.49, 5.09, 8.84], [3.94, 5.78, 9.15], [3.96, 8.27, 10.37], [6.45, 9.0, 10.71], [1.57, 6.41, 11.07], [3.99, 5.82, 12.26], [5.27, 8.07, 12.6], [2.78, 8.78, 12.95], [1.6, 6.43, 14.15], [4.08, 7.14, 14.5], [5.37, 9.39, 14.84], [2.81, 8.84, 16.04], [2.91, 6.2, 16.4], [5.4, 6.95, 16.71], [5.41, 9.42, 17.94], [1.78, 5.24, 18.36], [2.93, 7.58, 18.46], [2.19, 1.65, 31.62], [4.68, 1.37, 31.0], [3.1, 8.69, 31.07], [5.64, 9.4, 29.5], [1.94, 7.19, 29.01], [0.79, 1.72, 28.74], [3.11, 8.88, 27.34], [5.6, 8.23, 26.95], [3.23, 1.11, 26.65], [0.66, 1.86, 25.13], [4.27, 9.22, 24.9], [6.78, 8.53, 24.49], [3.17, 1.21, 23.26], [0.7, 0.63, 22.75], [4.21, 7.94, 22.49], [6.89, 9.08, 20.75], [4.08, 2.3, 19.23], [2.09, 0.83, 20.51], [5.85, 6.5, 31.62], [3.36, 6.21, 31.0], [4.42, 3.85, 31.07], [1.98, 4.56, 29.5], [3.26, 2.34, 29.01], [4.45, 6.57, 28.74], [4.43, 4.03, 27.34], [1.94, 3.38, 26.95], [1.9, 5.96, 26.65], [4.3, 6.64, 25.23], [5.58, 4.46, 24.96], [3.09, 3.78, 24.5], [1.63, 5.96, 22.97], [4.16, 5.29, 22.77], [5.36, 3.08, 21.71], [2.92, 4.18, 20.65], [2.87, 6.63, 20.73], [5.31, 6.68, 19.75]], "relaxed_positions_A": [[4.05, 0.55, 6.78], [1.56, 1.14, 6.92], [2.79, 3.41, 7.39], [5.19, 2.84, 8.48], [0.32, 0.24, 8.84], [2.77, 0.94, 9.15], [2.79, 3.42, 10.37], [5.28, 4.16, 10.71], [0.4, 1.57, 11.07], [2.82, 0.97, 12.26], [4.1, 3.23, 12.6], [1.6, 3.94, 12.95], [0.44, 1.58, 14.14], [2.91, 2.3, 14.5], [4.21, 4.55, 14.85], [1.65, 4.0, 16.06], [1.75, 1.37, 16.42], [4.27, 2.08, 16.7], [4.27, 4.54, 17.91], [0.58, 0.43, 18.44], [1.67, 2.74, 18.54], [5.22, 5.39, 6.78], [2.73, 5.98, 6.92], [3.96, 8.25, 7.39], [6.37, 7.68, 8.48], [1.49, 5.09, 8.84], [3.94, 5.78, 9.15], [3.96, 8.27, 10.37], [6.45, 9.0, 10.71], [1.57, 6.41, 11.07], [3.99, 5.82, 12.26], [5.27, 8.07, 12.6], [2.78, 8.78, 12.95], [1.62, 6.45, 14.17], [4.1, 7.15, 14.51], [5.39, 9.4, 14.86], [2.82, 8.85, 16.05], [2.94, 6.22, 16.4], [5.43, 6.98, 16.74], [5.47, 9.47, 17.96], [1.82, 5.26, 18.36], [3.0, 7.59, 18.48], [2.24, 1.66, 31.7], [4.74, 1.37, 31.08], [3.15, 8.7, 31.14], [5.69, 9.41, 29.57], [1.99, 7.2, 29.08], [0.84, 1.73, 28.81], [3.16, 8.88, 27.42], [5.65, 8.24, 27.02], [3.28, 1.12, 26.72], [0.73, 1.89, 25.15], [4.32, 9.24, 24.98], [6.83, 8.54, 24.55], [3.21, 1.21, 23.3], [0.75, 0.64, 22.76], [4.22, 7.93, 22.55], [6.92, 9.08, 20.78], [4.13, 2.34, 19.24], [2.12, 0.83, 20.52], [5.9, 6.51, 31.7], [3.41, 6.22, 31.08], [4.48, 3.85, 31.14], [2.03, 4.56, 29.57], [3.31, 2.35, 29.08], [4.51, 6.58, 28.81], [4.48, 4.04, 27.42], [1.99, 3.39, 27.02], [1.96, 5.97, 26.72], [4.36, 6.65, 25.29], [5.64, 4.48, 25.04], [3.16, 3.79, 24.56], [1.68, 5.94, 22.99], [4.22, 5.28, 22.8], [5.41, 3.09, 21.74], [2.96, 4.19, 20.67], [2.94, 6.66, 20.72], [5.37, 6.69, 19.8]], "largest_force_eV_per_A": 0.017}, "notes_on_the_results": {"warnings": ["The joined cell has rearranged, moving an atom of Co in CoSn₂ by 1.6 Å, and another search could end elsewhere.", "The crystals have begun to react or mix, and the values include that. These atoms have lost at least half of their shortest bonds to their own crystal, and are bonded to the other: 1 Co of CoSn₂ (from Sn to Ni)."]}, "run_times": ["structure search with the learned potential PET-MAD and D3 (78 atoms): 204 s on 16 vCPUs (AMD EPYC).", "r²SCAN+rVV10 relaxation of a slab in our DFT code, 7 runs (36 to 78 atoms): 41 to 341 s each on 16 vCPUs (AMD EPYC, Intel Xeon).", "r²SCAN+rVV10 single point of a slab in our DFT code, 7 runs (36 to 78 atoms): 45 to 361 s each on 16 vCPUs (AMD EPYC, Intel Xeon)."]}